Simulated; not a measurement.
{"formula": "Y2Hf2O5Se2", "space_group": "I4/mmm", "property": "point defect", "of": {"defect": "N on O's site", "site": ["O", "8g", 0, 0.5, 0.1031]}, "method": {"name": "DD-RSH-CAM supercell at one k-point, with the atoms held where r²SCAN left them after a search in PBEsol, and corrected for its size", "program": "VASP 6.6.1, with our DFT code for the band gap and the permittivities, and pydefect 0.10.1 for the correction", "known_error": "Four deep acceptors' levels were 0.4 to 1.2 eV deeper than measured."}, "notes": ["Only the nearest neighbours are listed, so longer bonds may be left out.", "The remaining notes are on the crystal's structure and ground state.", "The gap in r²SCAN is typically 20 to 30% too narrow, by our tests.", "With spin–orbit coupling a gap in r²SCAN is usually too narrow, so it needn't be nearer the real one than the gap without."], "values": {"host_band_gap_eV": 3.61, "stable_charges": [0, -1], "further_charges_may_be_stable": true, "transition_levels": [{"charges": "0/-1", "above_valence_band_eV": 0.29, "below_conduction_band_eV": 3.32}]}, "structure": {"cell": {"a": 3.944, "c": 24.362}, "sites": [["Y", "4e", 0, 0, 0.3343], ["Hf", "4e", 0, 0, 0.0796], ["O", "2a", 0, 0, 0], ["O", "8g", 0, 0.5, 0.1031], ["Se", "4e", 0, 0, 0.2065]], "relaxed_in": "r²SCAN", "starting_structure": "a calculated one, made by putting other elements into a structure from the Materials Project or the Crystallography Open Database and relaxing it with the learned potential PET-OMat"}, "ground_state": {"method": "r²SCAN", "program": "our DFT code", "energy_above_hull_meV_per_atom": 35, "magnetic_order": "none"}, "notes_on_the_results": {"notes": ["Charges from +1 to −1 were calculated, in a supercell of 99 atoms whose images lie 11.8 Å apart. There, at one mean-value k-point, away from Γ, VASP relaxed ten defect structures with PBEsol, and then, with r²SCAN, the best at each charge that the defect held. A relaxation stops, often at its first step in the second functional, once it is predicted to gain under 4 meV more in the first or 8 meV in the second, and that gain is counted. One that runs out of steps may have up to 50 meV left. The size correction (after Kumagai and Oba) uses a static permittivity of 13.2 to 16.7 by axis. Of two sites it is on the one that is lowest at a charge of −1, by 0.50 eV in PBEsol. Its other charges were started only there, and on another site its levels may differ.", "VASP then ran DD-RSH-CAM on two of the defect's structures and on the perfect cell, with the atoms held. Those are the states that were stable in r²SCAN or might become so, and the hybrid hasn't tested any other charge. The valence-band top is the perfect cell's highest level, moved by r²SCAN's step from its k-point to the true top, and the gap of 3.6 eV is DD-RSH-CAM's by our DFT code. These values leave out spin–orbit coupling, which narrows the ground state's gap by 0.14 eV. DD-RSH-CAM's share of exact exchange falls from 100% at short range to 19% at long range, which is the inverse of the crystal's electronic permittivity, and is half way between at 0.4 Å. Where a band edge is made of d levels whose shell isn't full, DD-RSH-CAM's gap can be far too wide: by 1 to 3 eV in the monoxides from MnO to NiO (Liu et al., 2020, J. Phys.: Condens. Matter 32, 015502). In our tests it is 0.7 eV too wide in TiO₂, whose shell is empty, and in LiCoO₂, whose cobalt has no moment, it is 6.5 eV where HSE06 gives 4.2.", "As the Fermi level rises through the gap, the defect's charge goes from 0 to −1. (0/−1) lies 0.29 eV above the valence-band top and 3.32 eV below the conduction-band bottom. No positive state was found to be stable in the gap (but no starting structure put a second hole into the first one's distortion).", "Counting from the valence-band top, the study from r²SCAN's energies, in HSE06's gap of 3.1 eV, has (0/−1) at 0.25 eV. That puts (0/−1) 2.85 eV below HSE06's conduction-band bottom. That study's energy at a charge of 0 isn't plain r²SCAN's, whose self-interaction tends to spread a carrier. The trapped hole's energy is taken from its orbital, as calculated in the same structure without that carrier.", "At a charge of −1, it has 2 Hf at 2.03 Å and 2 Y at 2.38 Å, where O had 2 Hf at 2.05 Å and 2 Y at 2.49 Å. At a charge of 0, with one unpaired electron and 66% of the atoms' spin on two Se, it has 2 Hf at 2.05 Å and 2 Y at 2.37 Å, where O had 2 Hf at 2.05 Å and 2 Y at 2.49 Å."]}, "run_times": {"this_property": ["Our DFT code, r²SCAN DFPT permittivity and Born charges with their ground state (11 atoms, 100 k-points, further k-points of its own for the field's response): 57 s on 4 vCPUs (Intel Xeon 6975P-C).", "Our DFT code, RPA@r²SCAN dielectric matrix at one q-point with its ground state (11 atoms, 9 k-points, 790 empty bands, 150 eV screening cutoff): 8 s on 16 vCPUs (AMD EPYC).", "Our DFT code, DD-RSH-CAM single point (11 atoms, 49 k-points): 36 s on 16 vCPUs (AMD EPYC).", "Our DFT code, HSE06 single point (11 atoms, 49 k-points): 27 s on 16 vCPUs (AMD EPYC).", "Our DFT code, r²SCAN single point with band energies (11 atoms, 144 k-points, bands at 4 k-points): 10 s on 4 vCPUs (AMD EPYC).", "Our DFT code, r²SCAN DFPT Γ-point phonons, permittivity and Born charges with their ground state (11 atoms, 100 k-points, further k-points of its own for the field's response): 35 s on 16 vCPUs (AMD EPYC).", "pydefect, finite-size charge corrections, 15 runs: 2 to 4 s each on 4 vCPUs (AMD EPYC), summing to 41 s.", "Its runs, timed or not, include those on the perfect crystal, and the semilocal search for the defect's structures."]}}